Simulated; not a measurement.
{"formula": "BaSrAu", "space_group": "Pbca", "property": "relaxed structure and formation energy", "method": {"name": "r²SCAN", "program": "dft", "known_error": "On alloys and other crystals with few anions or none in our tests, it missed measured formation enthalpies by 0.05 eV per atom and volumes by 1.5% on average. Its competing phases and elements may have used any of our builds. Put on one zero, their energies agreed within 0.13 meV per atom in nine of ten, but about one magnetic run in fifty ended in another state."}, "notes": ["A learned potential took the relaxation's first steps, and DFT finished it. No distortion of lower symmetry was looked for, except any that an order of spins or orbitals brings, so the crystal may be unstable against one.", "The values with spin–orbit coupling rest on a further run, with no atom moved. All the others leave it out.", "The hull is built from a list of measured and predicted phases of these elements, in the same method. Most of those were relaxed by a learned potential and then loosely by DFT, which in a few left the potential's cell as it was.", "In our tests the cohesive energies of 22 transition metals missed by 0.4 eV per atom on average, and a compound carries its elements' errors in proportion.", "The states at the Fermi level are averaged over about 0.1 eV.", "The formation energy is relative to bcc Ba, fcc Sr (ferromagnetic in r²SCAN, unlike the real metal; the moments lower that metal by about 8 meV per Sr atom) and fcc Au."], "caution": "Some of these results are doubtful; see the notes after them.", "structure": {"cell": {"a": 7.812, "b": 15.36, "c": 8.12}, "sites": [["Ba", "8c", 0.0084, 0.0322, 0.2351], ["Sr", "8c", 0.1579, 0.7112, 0.8774], ["Au", "8c", 0.2173, 0.1132, 0.5521]], "relaxed_in": "r²SCAN", "before_relaxation": {"source": "a guess, made by putting other elements into another crystal's structure, and relaxing or resizing it with learned potentials", "space_group": "Pbca", "cell": {"a": 7.737, "b": 15.314, "c": 8.17}, "sites": [["Ba", "8c", 0.0024, 0.0307, 0.236], ["Sr", "8c", 0.167, 0.7095, 0.8797], ["Au", "8c", 0.2214, 0.1134, 0.5472]]}}, "values": {"formation_energy_eV_per_atom": -0.568, "energy_above_hull_meV_per_atom": 11, "cohesive_energy_eV_per_atom": 2.99, "band_gap_eV": 0.0, "states_at_fermi_level_per_eV_per_atom": 0.92, "unenhanced_sommerfeld_coefficient_mJ_per_K2_per_mol_of_atoms": 2.17, "density_g_per_cm3": 5.75, "volume_Å3_per_atom": 40.6, "magnetic_order": "none", "formation_energy_with_spin_orbit_eV_per_atom": -0.569, "band_gap_with_spin_orbit_eV": 0.0, "states_at_fermi_level_with_spin_orbit_per_eV_per_atom": 0.93, "dimensions_of_bonding": 3, "is_polar": false, "nearest_neighbours_Å": {"Sr–Au": 3.19, "Ba–Au": 3.29}, "neighbours": {"Ba": "4 Au at 3.29 to 3.49 Å, 3 Ba (2 at 3.91 and 1 at 3.95 Å) and 3 Sr (1 at 4.08, 1 at 4.25 and 1 at 4.38 Å)", "Sr": "3 Au (1 at 3.19, 1 at 3.20 and 1 at 3.34 Å), 3 Ba (1 at 4.08, 1 at 4.25 and 1 at 4.38 Å) and 2 Sr at 4.23 Å", "Au": "3 Sr (1 at 3.19, 1 at 3.20 and 1 at 3.34 Å) and 4 Ba at 3.29 to 3.49 Å"}, "lowest_mixture_of_other_formulas": [{"formula": "Sr3Au2", "space_group": "R-3", "share_of_atoms": 0.556, "formation_energy_eV_per_atom": -0.693, "structure_is_from": "the Materials Project"}, {"formula": "Ba3Au", "space_group": "P6_322", "share_of_atoms": 0.444, "formation_energy_eV_per_atom": -0.436, "structure_is_from": "our own calculations"}], "energy_above_that_mixture_meV_per_atom": 11}, "notes_on_the_results": {"notes": ["Learned potentials relaxed some other structures of this formula and put them higher, and DFT didn't calculate them, so one may still be lower. The nearest is in space group C2/m, and is estimated to lie about 55 meV per atom higher.", "The relaxed crystal is itself among the listed phases, one built by analogy with a form of SrCaAu.", "No lower state came from starting with parallel spins."]}, "run_times": {"relaxation_and_ground_state": ["The learned potential PET-MAD, first guess at the structure, which DFT may not use (24 atoms): 16 s on 4 vCPUs (AMD EPYC).", "r²SCAN single point (24 atoms, 12 k-points, spin-polarised): 2.0 min on 4 vCPUs (Intel Xeon).", "r²SCAN single point, 3 runs (24 atoms, 48 k-points, light settings): from 11 s to 60 s (spin-polarised) on 16 vCPUs, summing to 2.1 min.", "r²SCAN relaxation, 2 runs (24 atoms): 19 s (100 k-points, 2 steps) and 44 s (48 k-points, 5 steps) on 16 vCPUs.", "r²SCAN single point with band energies (24 atoms, 48 k-points, bands at 70 k-points): 86 s on 16 vCPUs (Intel Xeon).", "r²SCAN single point with density of states (24 atoms, 18 k-points, 144-point k-mesh for the density of states): 37 s on 16 vCPUs (Intel Xeon).", "r²SCAN+SOC single point with density of states (24 atoms, 18 k-points, 144-point k-mesh for the density of states): 77 s on 16 vCPUs (AMD EPYC).", "Together these used 1.9 vCPU-hours."]}}